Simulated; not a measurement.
{"formula": "Sm2Zr2O7", "space_group": "Fd-3m", "property": "lattice thermal conductivity", "of": {"temperature_K": 600}, "method": {"name": "the phonons' Boltzmann equation with three-phonon, four-phonon and isotope scattering, and wave-like tunnelling between branches, on forces from r²SCAN", "program": "Our DFT code, phono3py 4.13 and FourPhonon 1.3, with our own scripts for the force constants", "known_error": "In our tests near 300 K, some in PBEsol, crystals that were too anharmonic for this method or had imaginary modes came out at 0.3 to 4 times the measured value."}, "notes": ["The crystal is taken as perfectly ordered, and any mixing of its elements on one kind of site, as in a solid solution, would usually lower the conductivity, and greatly if their masses differ widely.", "Wavevectors q are in the reciprocal axes of the conventional cell.", "Our tests of these vibrations against measurement had no crystal with a partly filled 4f shell in the core.", "The remaining notes are on the crystal's structure and ground state.", "Sm is calculated as trivalent, with its 4f electrons held in the core, so their moment and levels are left out. Its PAW file is pslibrary's, regenerated with an added f projector that was set by agreement with VASP.", "Sm's empty 4f level may really lie below the conduction band, and narrow the gap.", "The gap in r²SCAN is usually too narrow, unless a real 4f level lies inside it."], "caution": "Some of these results are doubtful; see the notes after them.", "values": {"conductivity_W_per_m_K": null}, "structure": {"origin_choice": 2, "cell": {"a": 10.619}, "sites": [["Sm", "16c", 0, 0, 0], ["Zr", "16d", 0.5, 0.5, 0.5], ["O", "8a", 0.125, 0.125, 0.125], ["O", "48f", 0.4133, 0.125, 0.125]], "relaxed_in": "r²SCAN", "starting_structure": "a calculated one from the Materials Project"}, "measured": ["The measured thermal conductivity of the lattice is 2.04 W/(m K), at room temperature, by laser flash analysis, on a polycrystal (Wright et al., arXiv:1912.11734, 2019).", "Defects scatter too, so a real sample's value tends to lie below a perfect crystal's."], "ground_state": {"method": "r²SCAN", "program": "our DFT code", "energy_above_hull_meV_per_atom": 0, "magnetic_order_without_4f_moments": "none"}, "notes_on_the_results": {"notes": ["The conductivity isn't settled, since at 600 K the calculated widths of its phonons are on average 22.3% of their frequencies, counting none as over 100%, and we trust this perturbation theory only up to 8%. The fitted force constants give no imaginary phonon.", "The solution itself came to 1.12 W/(m K), as a mean over directions. That and the figures below may be far off, and count as no values. In our tests, crystals that were too anharmonic mostly came out at 0.4 to 0.9 times their measured conductivities, but CuI at 4 times. The force constants were fitted to the forces in 32 randomly displaced supercells, with Born charges found by perturbation theory in our DFT code with r²SCAN.", "The heat capacity is 2.86 MJ/(m³ K). In displacements as large as classical thermal motion's, the cubic forces are 20% of the harmonic ones. The strongest bonds set that figure, which says little of a loosely held atom. Over all the modes, most of which carry little heat, the phonons' widths are on average 22.3% of their frequencies. Four-phonon collisions make 30% of the scattering of those that carry the heat.", "Half of the heat is carried by phonons below 58 cm⁻¹, and nine tenths below 357, in a spectrum that reaches 772. Half is carried by free paths of over 2.1 nm, in modes that hold 0.25% of the heat capacity. Half is carried by phonons that are faster than 3.2 km/s, and half by those that live longer than 0.86 ps. These medians follow whichever modes still carry the heat, so more scattering can raise them.", "By frequency, in steps of 50 cm⁻¹ from zero, the shares of the heat are 42, 20, 7, 8, 4, 6, 3, 3, 2 and 2%, with 4% above 500. By branch, counted from the lowest at each wavevector, the first 6 carry 20, 21, 2, 1, 1 and 14%, and the other 60 together 41%.", "These are the 8 modes with the largest shares of the heat on this mesh of 343 wavevectors, each with its number of equivalent wavevectors, its frequency, speed and lifetime, and their joint share: branch 1 at q = (1/7, 1/7, 1/7), ×8, 29 cm⁻¹, 3.3 km/s, 8.0 ps, 15.3%; branch 2 at q = (1/7, 1/7, 1/7), ×8, 29 cm⁻¹, 3.3 km/s, 8.0 ps, 15.3%; branch 6 at q = (1/7, 1/7, 1/7), ×8, 51 cm⁻¹, 6.2 km/s, 0.93 ps, 6.2%; branch 6 at q = (2/7, 0, 0), ×6, 58 cm⁻¹, 5.8 km/s, 1.4 ps, 5.7%; branch 1 at q = (2/7, 0, 0), ×6, 32 cm⁻¹, 3.2 km/s, 2.7 ps, 3.4%; branch 2 at q = (2/7, 0, 0), ×6, 32 cm⁻¹, 3.2 km/s, 2.7 ps, 3.4%; branch 6 at q = (2/7, 2/7, 0), ×12, 79 cm⁻¹, 5.0 km/s, 0.44 ps, 2.2%; branch 7 at q = (3/7, 1/7, 1/7), ×24, 88 cm⁻¹, 3.9 km/s, 0.29 ps, 1.7%. The modes nearest Γ also stand for the longer waves that the mesh misses, so their shares, and those of the lowest frequencies, depend on the mesh. The four-phonon rates are sampled at random, so the lifetime and share of a mode that is scattered mostly that way can be far off.", "It would be 17% higher without four-phonon scattering, the same with one isotope of each element, and the same by relaxation times. Tunnelling between modes gives 70% of it, or 0.79 W/(m K), which is left out of the shares of the heat above. Our own correction for the longest sound waves, which phono3py's mesh samples poorly, gives 6% of the conductivity. In grains of 100 nm, whose walls scatter every phonon, it is 1.09 W/(m K), or 97% as much. That includes 0.79 W/(m K) of tunnelling, which was calculated again with the walls' scattering added to the modes' widths. Of the heat in those grains, tunnelling aside, half is carried below 59 cm⁻¹ and nine tenths below 375, and the lowest three branches carry 38%. Tunnelling isn't calculated again for the mean values without four-phonon scattering and with one isotope of each element, but is held at 0.79 W/(m K).", "By the fitted force constants, the lowest optical mode at Γ is 42 cm⁻¹, with 99% of its kinetic energy on Sm; and the lowest mode of the waves that double the cell, at L, is 44 cm⁻¹, moving the atoms mostly across the wavevector, with 100% of its kinetic energy on Sm. A mode can be low because its atoms are heavy, so these shares needn't show which atom is held most loosely.", "At 600 K its phonons are strongly damped. Heat then also shifts their frequencies, which is left out, and can change the value by a third or more. The 4f levels of Sm, which scatter phonons and hold heat in a real crystal, are left out.", "A separate calculation of its harmonic spectrum, by frozen waves, found no imaginary mode at its own wavevectors.", "The remaining notes are on the crystal's structure and ground state.", "Learned potentials relaxed some other structures of this formula and put them higher, and DFT didn't calculate them, so one may still be lower."]}, "run_times": {"this_property": ["Drawing of randomly displaced supercells: 1 s on 4 vCPUs (Intel Xeon).", "Our DFT code, r²SCAN single point, 24 runs: from 9 s (110 atoms, 2 k-points) to 44 s (110 atoms, 2×2×2 k-mesh) on 16 vCPUs (AMD EPYC), summing to 6.4 min.", "Our DFT code, r²SCAN single point, 12 runs: from 17 s (88 atoms, 2 k-points) to 28 s (66 atoms, 4 k-points) on 4 vCPUs (AMD EPYC), summing to 4.5 min.", "Our DFT code, r²SCAN DFPT permittivity and Born charges with their ground state (22 atoms, 3×3×3 k-mesh, 4×4×4 k-mesh for the field's response in a reduced basis): 1.9 min on 16 vCPUs (AMD EPYC).", "phono3py and FourPhonon, phonon Boltzmann transport with three-phonon scattering and randomly sampled four-phonon processes, after a fit of force constants to given forces (22 atoms, 343 three-phonon q-points): 80 s on 16 vCPUs (AMD EPYC).", "Together these used 2.9 vCPU-hours."]}}